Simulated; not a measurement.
{"formula": "LiH2As3O9", "space_group": "P2_1/c", "property": "relaxed structure and formation energy", "method": {"name": "r²SCAN", "program": "dft", "known_error": "On oxides and halides in our tests, it missed measured formation enthalpies by 0.07 eV per atom and volumes by 1% on average. Its competing phases and elements may have used any of our builds. Put on one zero, their energies agreed within 0.13 meV per atom in nine of ten, but about one magnetic run in fifty ended in another state."}, "notes": ["The hull is built from a list of measured and predicted phases of these elements, in the same method. Most of those were relaxed by a learned potential and then loosely by DFT, which in a few left the potential's cell as it was.", "A label such as H1 counts that element's sites, in the structure's order.", "The formation energy is relative to bcc Li, H₂ molecules, black As (not its usual form) and O₂ molecules.", "Our list of phases has no other structure of this formula, so none was compared.", "The gap in r²SCAN is typically 20 to 30% too narrow, by our tests."], "values": {"formation_energy_eV_per_atom": -1.356, "energy_above_hull_meV_per_atom": 3, "cohesive_energy_eV_per_atom": 4.05, "band_gap_eV": 3.94, "gap_is_direct": true, "least_direct_gap_eV": 3.94, "density_g_per_cm3": 3.41, "volume_Å3_per_atom": 12.27, "magnetic_order": "none", "dimensions_of_bonding": 3, "is_polar": false, "nearest_neighbours_Å": {"H–O": 0.98, "As–O": 1.63, "Li–O": 1.97}, "neighbours": {"Li": "5 O (4 at 1.97 to 2.07 and 1 at 2.67 Å) [distorted LiO₅ trigonal bipyramid]", "H1": "1 O at 1.00 Å, facing 1 O at 1.70 Å (O–H···O 160°)", "H2": "1 O at 0.98 Å, facing 1 O at 1.94 Å (O–H···O 162°)", "As1 and As3": "4 O at 1.63 to 1.74 Å [AsO₄ tetrahedron, angles 98 to 116°]", "As2": "6 O at 1.80 to 1.87 Å [AsO₆ octahedron, angles 83 to 94°]", "O1": "1 As at 1.63 Å and 2 Li at 1.97 and 2.02 Å", "O2": "1 H at 1.00 Å, 1 As at 1.72 Å and 1 Li at 2.07 Å", "O3": "1 H at 0.98 Å and 1 As at 1.71 Å", "O4, O7, O8 and O9": "2 As at 1.71 to 1.87 Å (117 to 128° apart)", "O5": "1 As at 1.64 Å and 1 Li at 1.98 Å", "O6": "2 As at 1.82 and 1.83 Å (97° apart) and 1 Li at 2.67 Å"}, "shortest_distances_of_other_pairs_Å": {"Li–Li": 2.95}, "lowest_mixture_of_other_formulas": [{"formula": "LiH3As2O7", "space_group": "C2/m", "share_of_atoms": 0.578, "formation_energy_eV_per_atom": -1.37, "structure_is_from": "the Materials Project"}, {"formula": "As2O5", "space_group": "P2_12_12_1", "share_of_atoms": 0.311, "formation_energy_eV_per_atom": -1.209, "structure_is_from": "the Materials Project"}, {"formula": "LiAsO3", "space_group": "R-3", "share_of_atoms": 0.111, "formation_energy_eV_per_atom": -1.716, "structure_is_from": "the Materials Project"}], "energy_above_that_mixture_meV_per_atom": 3}, "measured": ["Measured at an unlisted temperature: a = 9.666 Å, b = 8.553 Å, c = 10.137 Å and β = 119.60° (Schwendtner and Kolitsch, Acta Crystallographica B, 2007; COD 2102802). The relaxed volume is 1.0% larger. In the measured cell, the relaxed fractional coordinates put every atom but H within 0.05 Å of its measured place, and every H within 0.16 Å. A measured place of H is often rough, above all where it was found with X-rays, which hardly see H and put it too near the atom that it is bonded to.", "Measured: volume 12.15 Å³/atom (293 K, diffraction)."], "structure": {"cell": {"a": 9.69, "b": 8.612, "c": 10.15, "beta": 119.66}, "sites": [["Li", "4e", 0.122, 0.1058, 0.0045], ["H", "4e", 0.164, 0.2369, 0.786], ["H", "4e", 0.2432, 0.5794, 0.0368], ["As", "4e", 0.0963, 0.7408, 0.3611], ["As", "4e", 0.42, 0.6216, 0.4072], ["As", "4e", 0.4302, 0.1808, 0.7522], ["O", "4e", 0.0704, 0.6164, 0.4687], ["O", "4e", 0.0743, 0.2194, 0.8064], ["O", "4e", 0.1525, 0.5758, 0.9337], ["O", "4e", 0.2137, 0.6733, 0.2901], ["O", "4e", 0.2631, 0.2241, 0.1907], ["O", "4e", 0.375, 0.0602, 0.9708], ["O", "4e", 0.4065, 0.5194, 0.239], ["O", "4e", 0.4234, 0.7279, 0.5674], ["O", "4e", 0.4816, 0.7007, 0.8568]], "relaxed_in": "r²SCAN", "before_relaxation": {"source": "a measured one from the Crystallography Open Database", "space_group": "P2_1/c", "cell": {"a": 9.666, "b": 8.553, "c": 10.137, "beta": 119.6}, "sites": [["Li", "4e", 0.1249, 0.104, 0.0064], ["H", "4e", 0.153, 0.23, 0.791], ["H", "4e", 0.229, 0.587, 0.022], ["As", "4e", 0.0942, 0.741, 0.3578], ["As", "4e", 0.4191, 0.6215, 0.4066], ["As", "4e", 0.4325, 0.1817, 0.754], ["O", "4e", 0.0697, 0.6179, 0.4677], ["O", "4e", 0.0757, 0.2212, 0.8091], ["O", "4e", 0.1505, 0.575, 0.9286], ["O", "4e", 0.2134, 0.6726, 0.2897], ["O", "4e", 0.2661, 0.2216, 0.1928], ["O", "4e", 0.3757, 0.0608, 0.9714], ["O", "4e", 0.4067, 0.5186, 0.2403], ["O", "4e", 0.4222, 0.7289, 0.5658], ["O", "4e", 0.4798, 0.7007, 0.8549]]}}, "notes_on_the_results": {"notes": ["DFT reaches this structure both by itself and after a learned potential has taken the relaxation's first steps. No distortion of lower symmetry was looked for, except any that an order of spins or orbitals brings, so the crystal may be unstable against one.", "Through its 5 O, Li shares an edge with 1 Li, and corners with 6 As. Through its 4 O, As1 shares corners with 3 Li and 1 As (As–O–As 124°). Through its 6 O, As2 shares an edge with 1 As, and corners with 2 Li and 4 As (As–O–As 117 to 128°). Through its 4 O, As3 shares corners with 1 Li and 3 As (As–O–As 117 to 128°).", "The relaxed crystal is itself among the listed phases, one from the Materials Project, and the Materials Project or the COD lists a sample in its space group.", "No moments survive from a start with parallel spins.", "The band gap is direct, at Γ. The valence bands are as high at the zone-boundary point k = (0.5, 0, 0), to within 0.01 eV. Here k is in the reciprocal axes of the conventional cell."]}, "run_times": {"relaxation_and_ground_state": ["The learned potential PET-MAD, first guess at the structure, which DFT may not use (60 atoms): 39 s on 4 vCPUs (Intel Xeon).", "r²SCAN single point, 3 runs (60 atoms): from 18 s to 20 s (both of those: 16 k-points, spin-polarised) on 16 vCPUs, summing to 57 s.", "r²SCAN relaxation, 2 runs (60 atoms): 18 s (16 k-points, 10 steps) and 35 s (8 k-points, 8 steps) on 16 vCPUs.", "r²SCAN single point with band energies, 2 runs (60 atoms, 16 k-points): 13 s (bands at 28 k-points) and 28 s (bands at 75 k-points) on 16 vCPUs (AMD EPYC).", "Together these used 43 vCPU-minutes."]}}